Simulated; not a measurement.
{"formula": "Sc6PdGa2", "space_group": "Immm", "property": "plasma frequency and Fermi velocity", "method": {"name": "r²SCAN", "program": "The DFT code and BoltzTraP2 26.3.1", "known_error": "In our tests on 28 metals, its plasma frequencies missed the measured ones by 13% in the median and were mostly too high, most of all in the magnets Fe and FeSn, at 1.7 and 2.6 times the measured."}, "notes": ["BoltzTraP2 interpolated the bands from 677 irreducible k-points. The sums over the Fermi surface are at 300 K, without spin–orbit coupling. The plasma frequency is Drude's, unscreened. All electrons are taken to have one mean free path λ, which isn't calculated. Correlations that make electrons heavier are left out.", "These are the figures of the magnetic order that is given, and can change much with that order."], "caution": "The crystal's structure or ground state is in some doubt; see the notes after the results.", "structure": {"cell": {"a": 8.794, "b": 9.023, "c": 9.504}, "sites": [["Sc", "8l", 0, 0.2919, 0.3268], ["Sc", "8m", 0.1921, 0, 0.257], ["Sc", "8n", 0.1792, 0.2691, 0], ["Pd", "2a", 0, 0, 0], ["Pd", "2c", 0.5, 0.5, 0], ["Ga", "4e", 0.3443, 0, 0], ["Ga", "4j", 0.5, 0, 0.3728]], "relaxed_in": "r²SCAN", "starting_structure": "a calculated one from the Alexandria database"}, "values": {"plasma_frequency_eV": 1.74, "rms_fermi_velocity_1e5_m_per_s": 2.04, "resistivity_times_mean_free_path_1e-16_ohm_m2": 38.0, "lowest_plasma_frequency_eV": 1.07, "highest_plasma_frequency_eV": 2.44, "resistivity_times_mean_free_path_along_best_axis_1e-16_ohm_m2": 24.0, "resistivity_times_mean_free_path_along_worst_axis_1e-16_ohm_m2": 72.5, "spin_polarisation_of_current_percent": 0}, "ground_state": {"method": "r²SCAN", "program": "dft", "energy_above_hull_meV_per_atom": 54, "magnetic_order": "ferromagnetic"}, "notes_on_the_results": {"notes": ["The plasma frequency is 2.44 eV along a, 1.41 along c and 1.07 along b, with a root mean square of 1.74.", "The resistivity times λ is 24.0 × 10⁻¹⁶ Ω m² along a, 42.6 along c and 72.5 along b, with a harmonic mean of 38.0.", "The mean plasma frequency is 1.23 eV for the majority spin and 1.23 eV for the minority spin, which add in squares. In these sums the two spins have 0.32 and 0.26 states per eV and atom, with root-mean-square velocities of 1.95 and 2.15 × 10⁵ m/s. With one relaxation time, the current's spin polarisation is 0%.", "The remaining notes are on the crystal's structure and ground state.", "DFT often gives a metal weak moments that the real one lacks, so this one's may not be real."]}, "run_times": {"this_property": ["r²SCAN single point with band energies, 8 runs (18 atoms, 256 k-points, spin-polarised): from 30 s (bands at 38 k-points) to 3.8 min (bands at 320 k-points) on 16 vCPUs, summing to 17 min.", "BoltzTraP2, band interpolation and Boltzmann transport, 4 runs (18 atoms, 20 bands): from 7 s (38 irreducible k-points) to 12 s (677 irreducible k-points) on 4 vCPUs (AMD EPYC), summing to 35 s.", "Together these used 4.7 vCPU-hours."]}}